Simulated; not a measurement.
{"material": "PbSn₀.₅Ti₀.₅O₃/La₀.₅Bi₀.₅ScO₃ on KSbO₃(001)", "family": "junctions of perovskite oxides", "design": {"substrate": "KSbO3", "face": "001", "first": "PbSn0.5Ti0.5O3", "second": "La0.5Bi0.5ScO3"}, "junction": "PbSn₀.₅Ti₀.₅O₃/La₀.₅Bi₀.₅ScO₃ on KSbO₃(001)", "structure": "perovskite", "substrate": "KSbO₃", "face": "(001)", "method": {"program": "dft", "version": "0.2.0 for most permittivities and relaxations of superlattices", "settings": "PAW at 520 eV. Each layer is relaxed in r²SCAN as a strained bulk crystal. Its band edges are those of a dielectric-dependent hybrid, which is PBE0 with its share of exact exchange set once to the inverse of the layer's electronic permittivity in r²SCAN. r²SCAN adds the shifts from a finer k-mesh and from spin–orbit coupling. The potentials at the atoms of an r²SCAN superlattice line up the two layers, whose middles are held while the interfaces relax, and the barriers are the mean of its two interfaces'."}, "check_against_measurements": {"summary": "The barrier for holes was compared with five measured junctions (Schafranek et al., 2011; Treske et al., 2015; Baniecki et al., 2017; Kim et al., 2019; Hoffmann et al., 2026), which are too few for a verdict. Two of the five are photoemission values that their authors think 0.3 and 0.4 eV too small, and two more junctions were left out since laboratories disagree. Its mean error was 0.58 eV in a value, more than the measured values' mean size of 0.34 eV, and 0.43 eV in a change between two junctions, which beats predicting no change (0.73 eV) only through one of the five. Two barriers calculated as 1.1 eV were measured as 0.16 and 0.30 eV, and one calculated as −0.54 eV as 0.15 eV. HSE06, which hadn't been chosen beforehand, did better on the same five, with 0.37 eV in a value and 0.16 eV in a change. The barrier for electrons did worse than predicting no change, with a mean error of 1.2 eV on six junctions, whose values were derived from valence offsets and gaps, or from tunnelling fits that their authors call underestimates (Kim et al., 2017 and 2019; Cho et al., 2021). Alloys and the gaps are unchecked.", "properties": {"barrier for holes": {"bar": "missed, with too few cases, an error in a change of 0.43 eV, against a bar of 0.35 and 0.73 for predicting no change, and an error in a value of 0.58 eV, against a bar of 0.17", "least_change_taken_as_resolved": "0.75 eV"}}, "failed": {"barrier for electrons": "an error in a change of 0.83 eV, against a bar of 0.13 and 0.27 for predicting no change"}}, "warnings": "An alloy is one small ordered cell, the interfaces are undoped, and the atoms don't vibrate. Whether a layer could be grown, or would relax its strain, separate or take another structure, is untested. Each bulk layer keeps a centre of inversion, so a ferroelectric is calculated unpolarised. The superlattice's free planes can polarise. In five junctions with a titanate, barring their moves in the plane changed the r²SCAN line-up by up to 0.05 eV. Relaxed in the DFT code's r²SCAN, eleven alloys' lattice constants lay from 0.1% below to 0.8% above the interpolated ones, so an alloy's strains can be out by that much. Two B cations in equal amounts are in rock-salt order, whose gap may be far from a random alloy's. The layers share an AO plane at one interface and a BO₂ plane at the other, and the barriers are the mean of the two. Those planes leave no charge even where the cations' valences differ, so any electron gas is left out.", "definitions": "The barrier for electrons is the second layer's conduction edge less the first's, and that for holes is the first's valence edge less the second's. Of the four methods, the last is the result, and the only one that the check against measurements speaks of. The substrate only sets the lattice in the plane. Strain is positive under tension, against a lattice that in an alloy is interpolated linearly between calculated ones.", "barriers_from_the_first_layer_into_the_second_eV": {"r²SCAN": {"electrons": 0.985, "holes": -0.188}, "HSE06": {"electrons": 1.024, "holes": -0.19}, "dielectric-dependent hybrid": {"electrons": 1.119, "holes": -0.044}, "that hybrid with spin–orbit coupling": {"electrons": 0.636, "holes": -0.054}}, "calculated_alignment": "between straddling and staggered, as one barrier is under 0.1 eV", "layers": [{"material": "PbSn₀.₅Ti₀.₅O₃", "is_an_ordered_model_of_an_alloy": true, "strains_along_the_cell_vectors_in_the_plane_percent": [-0.99, -0.99], "principal_strains_in_the_plane_percent": [-0.99, -0.99], "strain_along_the_growth_percent": 1.16, "mean_bonds_A": {"Sn–O": 2.058, "Ti–O": 1.967}, "mean_B_O_B_angles_degrees": {"in the plane": 163.6, "across the plane": 169.6}, "electronic_permittivity_r2scan": 6.36, "share_of_exact_exchange": 0.157, "orbitals_of_the_edges_r2scan": {"valence": {"O 2p": 0.71, "Pb 6s": 0.277}, "conduction": {"O 2s": 0.198, "O 2p": 0.039, "Sn 5s": 0.115, "Ti 4s": 0.005, "Ti 3d": 0.372, "Pb 6p": 0.269}}, "gap_eV": {"r²SCAN": 2.706, "HSE06": 3.383, "dielectric-dependent hybrid": 3.39, "that hybrid with spin–orbit coupling": 3.208}, "structure_before_relaxing_A": {"symbols": ["O", "O", "O", "O", "O", "O", "O", "O", "O", "O", "O", "O", "Sn", "Ti", "Ti", "Sn", "Pb", "Pb", "Pb", "Pb"], "cell": [[5.606, 0.0, 0.0], [0.0, 5.606, 0.0], [0.0, 0.0, 8.054895]], "positions": [[1.26135, 1.54165, -0.201379], [4.06435, 1.26135, 0.201379], [1.54165, 4.34465, -0.201379], [4.34465, 4.06435, 0.201379], [0.28029, 0.0, 2.013724], [2.52271, 2.803, 2.013724], [1.54165, 1.26135, 4.228827], [4.34465, 1.54165, 3.826068], [1.26135, 4.06435, 4.228827], [4.06435, 4.34465, 3.826068], [-0.28029, 0.0, 6.041171], [3.08329, 2.803, 6.041171], [0.0, 0.0, 0.0], [2.803, 2.803, 0.0], [0.0, 0.0, 4.027448], [2.803, 2.803, 4.027448], [2.803, 0.0, 2.013724], [0.0, 2.803, 2.013724], [2.803, 0.0, 6.041171], [0.0, 2.803, 6.041171]]}, "structure_after_relaxing_A": {"symbols": ["O", "O", "O", "O", "O", "O", "O", "O", "O", "O", "O", "O", "Sn", "Ti", "Ti", "Sn", "Pb", "Pb", "Pb", "Pb"], "cell": [[5.606, 0.0, 0.0], [0.0, 5.606, 0.0], [-0.001256, -0.055504, 8.100163]], "positions": [[1.240244, 1.571617, 8.081662], [3.985524, 1.251681, 0.142291], [1.619219, 4.298815, 7.957873], [4.3645, 3.978879, 0.018501], [0.136638, -0.137723, 2.066972], [2.665734, 2.912971, 1.98311], [1.560872, 1.148127, 4.068583], [4.422848, 1.523567, 3.907791], [1.181896, 4.026929, 4.192372], [4.043872, 4.402369, 4.03158], [5.468106, 0.08222, 6.033192], [2.939009, 2.637525, 6.117053], [-0.0, 0.0, -0.0], [2.803, 2.803, -0.0], [-0.000628, -0.027752, 4.050082], [2.802372, 2.775248, 4.050082], [2.773998, -0.049612, 2.04051], [0.028374, 2.82486, 2.009572], [2.830746, -0.005892, 6.059653], [-0.02963, 2.725636, 6.090592]]}}, {"material": "La₀.₅Bi₀.₅ScO₃", "is_an_ordered_model_of_an_alloy": true, "strains_along_the_cell_vectors_in_the_plane_percent": [-1.91, -1.91], "principal_strains_in_the_plane_percent": [-1.91, -1.91], "strain_along_the_growth_percent": 1.92, "mean_bonds_A": {"Sc–O": 2.098}, "mean_B_O_B_angles_degrees": {"in the plane": 145.3, "across the plane": 148.7}, "electronic_permittivity_r2scan": 5.33, "share_of_exact_exchange": 0.187, "orbitals_of_the_edges_r2scan": {"valence": {"O 2p": 0.789, "La 5d": 0.007, "La 4f": 0.01, "Bi 6s": 0.174, "Bi 6p": 0.013}, "conduction": {"O 2s": 0.062, "O 2p": 0.144, "Sc 3d": 0.202, "La 5d": 0.021, "La 4f": 0.028, "Bi 6p": 0.528}}, "gap_eV": {"r²SCAN": 3.502, "HSE06": 4.218, "dielectric-dependent hybrid": 4.465, "that hybrid with spin–orbit coupling": 3.79}, "structure_before_relaxing_A": {"symbols": ["O", "O", "O", "O", "O", "O", "O", "O", "O", "O", "O", "O", "Sc", "Sc", "Sc", "Sc", "La", "Bi", "La", "Bi"], "cell": [[5.606, 0.0, 0.0], [0.0, 5.606, 0.0], [0.0, 0.0, 8.175922]], "positions": [[1.26135, 1.54165, -0.204404], [4.06435, 1.26135, 0.204404], [1.54165, 4.34465, -0.204404], [4.34465, 4.06435, 0.204404], [0.280292, 0.0, 2.04398], [2.522708, 2.803, 2.04398], [1.26135, 1.54165, 4.292365], [4.06435, 1.26135, 3.883557], [1.54165, 4.34465, 4.292365], [4.34465, 4.06435, 3.883557], [-0.280292, 0.0, 6.131941], [3.083292, 2.803, 6.131941], [0.0, 0.0, 0.0], [2.803, 2.803, 0.0], [0.0, 0.0, 4.087961], [2.803, 2.803, 4.087961], [2.803, 0.0, 2.04398], [0.0, 2.803, 2.04398], [2.803, 0.0, 6.131941], [0.0, 2.803, 6.131941]]}, "structure_after_relaxing_A": {"symbols": ["O", "O", "O", "O", "O", "O", "O", "O", "O", "O", "O", "O", "Sc", "Sc", "Sc", "Sc", "La", "Bi", "La", "Bi"], "cell": [[5.606, 0.0, 0.0], [0.0, 5.606, 0.0], [0.0, 0.0, 8.236782]], "positions": [[1.106176, 1.699707, 7.725858], [3.867585, 1.076998, 0.3411], [1.738415, 4.529002, 7.895682], [4.499824, 3.906293, 0.510924], [0.50819, 0.176365, 2.059196], [2.197976, 2.918881, 2.059196], [1.106176, 1.699707, 4.629315], [3.867585, 1.076998, 3.777291], [1.738415, 4.529002, 4.459491], [4.499824, 3.906293, 3.607467], [5.09781, -0.176365, 6.177587], [3.408024, 2.687119, 6.177587], [0.0, 0.0, -0.0], [2.803, 2.803, -0.0], [0.0, 0.0, 4.118391], [2.803, 2.803, 4.118391], [2.852307, -0.215061, 2.059196], [-0.057117, 2.61892, 2.059196], [2.753693, 0.215061, 6.177587], [0.057117, 2.98708, 6.177587]]}}], "superlattice": {"thicknesses_A": {"La₀.₅Bi₀.₅ScO₃": 22.7, "PbSn₀.₅Ti₀.₅O₃": 26.3}, "atoms_held": [1, 3, 6, 8, 11, 14, 17, 20, 23, 26, 29, 31, 34, 36, 39, 42, 45, 48, 51, 53, 56, 59, 63, 66, 70, 73, 76, 79, 82, 85, 89, 92, 95, 98, 102, 105, 108, 111, 115, 118], "structure_before_relaxing_A": {"symbols": ["O", "O", "O", "O", "O", "O", "O", "O", "O", "O", "O", "O", "O", "O", "O", "O", "O", "O", "O", "O", "O", "O", "O", "O", "O", "O", "O", "O", "O", "O", "O", "O", "O", "Sc", "Sc", "Sc", "Sc", "Sc", "Sc", "Sc", "Sc", "Sc", "Sc", "Sc", "La", "La", "La", "Bi", "Bi", "Bi", "La", "La", "Bi", "Bi", "Bi", "O", "O", "O", "O", "O", "O", "O", "O", "O", "O", "O", "O", "O", "O", "O", "O", "O", "O", "O", "O", "O", "O", "O", "O", "O", "O", "O", "O", "O", "O", "O", "O", "O", "O", "O", "O", "O", "O", "O", "Sn", "Sn", "Sn", "Ti", "Ti", "Ti", "Ti", "Ti", "Ti", "Ti", "Sn", "Sn", "Sn", "Pb", "Pb", "Pb", "Pb", "Pb", "Pb", "Pb", "Pb", "Pb", "Pb", "Pb", "Pb", "Pb"], "cell": [[5.606, 0.0, 0.0], [0.0, 5.606, 0.0], [-0.004082, -0.180388, 48.97668]], "positions": [[1.102094, 1.519319, 48.465756], [1.106176, 1.699707, 7.725858], [1.106176, 1.699707, 15.96264], [3.867585, 1.076998, 8.577882], [3.867585, 1.076998, 16.814664], [1.734333, 4.348614, 48.63558], [1.738415, 4.529002, 7.895682], [1.738415, 4.529002, 16.132464], [4.499824, 3.906293, 8.747706], [4.499824, 3.906293, 16.984488], [0.50819, 0.176365, 2.059196], [0.50819, 0.176365, 10.295978], [0.50819, 0.176365, 18.53276], [2.197976, 2.918881, 2.059196], [2.197976, 2.918881, 10.295978], [2.197976, 2.918881, 18.53276], [1.106176, 1.699707, 4.629315], [1.106176, 1.699707, 12.866097], [1.106176, 1.699707, 21.102879], [3.867585, 1.076998, 3.777291], [3.867585, 1.076998, 12.014073], [3.867585, 1.076998, 20.250855], [1.738415, 4.529002, 4.459491], [1.738415, 4.529002, 12.696273], [1.738415, 4.529002, 20.933055], [4.499824, 3.906293, 3.607467], [4.499824, 3.906293, 11.844249], [4.499824, 3.906293, 20.081031], [5.09781, 5.429635, 6.177587], [5.09781, 5.429635, 14.414369], [3.408024, 2.687119, 6.177587], [3.408024, 2.687119, 14.414369], [3.408024, 2.687119, 22.651151], [-0.0, -0.0, -0.0], [-0.0, -0.0, 8.236782], [-0.0, -0.0, 16.473564], [2.803, 2.803, 8.236782], [2.803, 2.803, 16.473564], [-0.0, -0.0, 4.118391], [-0.0, -0.0, 12.355173], [-0.0, -0.0, 20.591955], [2.803, 2.803, 4.118391], [2.803, 2.803, 12.355173], [2.803, 2.803, 20.591955], [2.852307, 5.390939, 2.059196], [2.852307, 5.390939, 10.295978], [2.852307, 5.390939, 18.53276], [5.548883, 2.61892, 2.059196], [5.548883, 2.61892, 10.295978], [5.548883, 2.61892, 18.53276], [2.753693, 0.215061, 6.177587], [2.753693, 0.215061, 14.414369], [0.057117, 2.98708, 6.177587], [0.057117, 2.98708, 14.414369], [0.057117, 2.98708, 22.651151], [1.241186, 1.613245, 24.65769], [1.23993, 1.557741, 32.757853], [1.238674, 1.502237, 40.858016], [3.98521, 1.237805, 24.818482], [3.983954, 1.182301, 32.918645], [3.982698, 1.126797, 41.018808], [3.985524, 1.251681, 0.142291], [1.620161, 4.340443, 24.533901], [1.618905, 4.284939, 32.634064], [1.617649, 4.229435, 40.734227], [4.364186, 3.965003, 24.694692], [4.36293, 3.909499, 32.794855], [4.361674, 3.853995, 40.895018], [4.3645, 3.978879, 0.018501], [0.136324, 5.454401, 26.743163], [0.135068, 5.398897, 34.843326], [0.133812, 5.343393, 42.943489], [2.66542, 2.899095, 26.659301], [2.664164, 2.843591, 34.759464], [2.662908, 2.788087, 42.859627], [1.560558, 1.134251, 28.744774], [1.559302, 1.078747, 36.844937], [1.558046, 1.023243, 44.9451], [4.422534, 1.509691, 28.583982], [4.421278, 1.454187, 36.684145], [4.420022, 1.398683, 44.784308], [1.181582, 4.013053, 28.868563], [1.180326, 3.957549, 36.968726], [1.17907, 3.902045, 45.068889], [4.043558, 4.388493, 28.707771], [4.042302, 4.332989, 36.807934], [4.041046, 4.277485, 44.908097], [5.469048, 0.123848, 22.60922], [5.467792, 0.068344, 30.709383], [5.466536, 0.01284, 38.809546], [5.46528, -0.042664, 46.909709], [2.938695, 2.623649, 30.793244], [2.937439, 2.568145, 38.893407], [2.936183, 2.512641, 46.99357], [-0.000314, -0.013876, 24.676191], [-0.00157, -0.06938, 32.776354], [-0.002826, -0.124884, 40.876517], [2.802686, 2.789124, 24.676191], [2.80143, 2.73362, 32.776354], [2.800174, 2.678116, 40.876517], [2.803, 2.803, -0.0], [-0.000942, -0.041628, 28.726273], [-0.002198, -0.097132, 36.826436], [-0.003454, -0.152636, 44.926599], [2.802058, 2.761372, 28.726273], [2.800802, 2.705868, 36.826436], [2.799546, 2.650364, 44.926599], [2.773684, -0.063488, 26.716701], [2.772428, -0.118992, 34.816864], [2.771172, 5.431504, 42.917027], [0.02806, 2.810984, 26.685763], [0.026804, 2.75548, 34.785926], [0.025548, 2.699976, 42.886089], [2.831688, 0.035736, 22.635681], [2.830432, -0.019768, 30.735844], [2.829176, -0.075272, 38.836007], [2.82792, -0.130776, 46.93617], [5.576056, 2.71176, 30.766783], [5.5748, 2.656256, 38.866946], [5.573544, 2.600752, 46.967109]]}, "structure_after_relaxing_A": {"symbols": ["O", "O", "O", "O", "O", "O", "O", "O", "O", "O", "O", "O", "O", "O", "O", "O", "O", "O", "O", "O", "O", "O", "O", "O", "O", "O", "O", "O", "O", "O", "O", "O", "O", "Sc", "Sc", "Sc", "Sc", "Sc", "Sc", "Sc", "Sc", "Sc", "Sc", "Sc", "La", "La", "La", "Bi", "Bi", "Bi", "La", "La", "Bi", "Bi", "Bi", "O", "O", "O", "O", "O", "O", "O", "O", "O", "O", "O", "O", "O", "O", "O", "O", "O", "O", "O", "O", "O", "O", "O", "O", "O", "O", "O", "O", "O", "O", "O", "O", "O", "O", "O", "O", "O", "O", "O", "Sn", "Sn", "Sn", "Ti", "Ti", "Ti", "Ti", "Ti", "Ti", "Ti", "Sn", "Sn", "Sn", "Pb", "Pb", "Pb", "Pb", "Pb", "Pb", "Pb", "Pb", "Pb", "Pb", "Pb", "Pb", "Pb"], "cell": [[5.606, 0.0, 0.0], [0.0, 5.606, 0.0], [-0.004082, -0.180388, 48.97668]], "positions": [[1.262531, 1.484703, 48.813197], [1.106176, 1.699707, 7.725858], [1.096608, 1.706154, 15.963843], [3.867585, 1.076998, 8.577882], [3.852391, 1.077524, 16.790533], [1.728758, 4.246975, 48.868227], [1.738415, 4.529002, 7.895682], [1.724148, 4.535763, 16.144586], [4.499824, 3.906293, 8.747706], [4.45726, 3.944729, 17.035163], [0.463701, 0.193906, 2.073291], [0.50819, 0.176365, 10.295978], [0.470463, 0.244565, 18.517286], [2.295094, 2.881496, 2.021708], [2.197976, 2.918881, 10.295978], [2.227693, 2.891815, 18.532974], [1.122098, 1.695954, 4.630314], [1.106176, 1.699707, 12.866097], [0.960915, 1.827054, 20.902204], [3.899, 1.102751, 3.743225], [3.867585, 1.076998, 12.014073], [3.891651, 1.108554, 20.188749], [1.764521, 4.550341, 4.404017], [1.738415, 4.529002, 12.696273], [1.767866, 4.578501, 20.756621], [4.495058, 3.912501, 3.60052], [4.499824, 3.906293, 11.844249], [4.579979, 3.840787, 20.413586], [5.098181, 5.438681, 6.175017], [5.09781, 5.429635, 14.414369], [3.410229, 2.67973, 6.171077], [3.408024, 2.687119, 14.414369], [3.215134, 2.814771, 22.693145], [0.022336, -0.049325, 0.03034], [0.0, 0.0, 8.236782], [-0.02679, -0.005199, 16.451502], [2.803, 2.803, 8.236782], [2.816995, 2.81154, 16.474157], [-0.006139, -0.011104, 4.117469], [0.0, 0.0, 12.355173], [0.031699, 0.037318, 20.563249], [2.815699, 2.809741, 4.097865], [2.803, 2.803, 12.355173], [2.734681, 2.772124, 20.603155], [2.833758, 5.409316, 2.054526], [2.852307, 5.390939, 10.295978], [2.836806, 5.393213, 18.500625], [5.509589, 2.581422, 1.988798], [5.548883, 2.61892, 10.295978], [5.596894, 2.5534, 18.631073], [2.748654, 0.212883, 6.169497], [2.753693, 0.215061, 14.414369], [0.054878, 2.965448, 6.164887], [0.057117, 2.98708, 14.414369], [-0.185024, 3.092802, 22.49863], [1.30248, 1.599106, 24.46729], [1.23993, 1.557741, 32.757853], [1.231426, 1.52129, 40.820897], [4.050037, 1.305005, 24.894425], [3.983954, 1.182301, 32.918645], [3.989083, 1.135893, 41.030762], [4.010758, 1.310938, 0.407702], [1.619099, 4.332783, 24.483653], [1.618905, 4.284939, 32.634064], [1.644917, 4.25768, 40.762268], [4.352785, 4.014172, 24.873105], [4.36293, 3.909499, 32.794855], [4.360357, 3.857052, 40.924289], [4.367028, 3.986953, 0.478246], [0.234841, 5.521242, 26.750896], [0.135068, 5.398897, 34.843326], [0.215532, 5.522963, 42.942528], [2.587059, 2.836717, 26.658275], [2.664164, 2.843591, 34.759464], [2.637347, 2.76092, 42.875641], [1.548351, 1.149391, 28.81975], [1.559302, 1.078747, 36.844937], [1.485328, 1.148902, 45.104808], [4.39598, 1.482879, 28.5667], [4.421278, 1.454187, 36.684145], [4.404332, 1.397374, 44.810434], [1.198969, 4.028971, 28.891982], [1.180326, 3.957549, 36.968726], [1.307876, 4.031218, 45.11911], [4.075144, 4.357813, 28.633443], [4.042302, 4.332989, 36.807934], [4.124436, 4.234917, 44.828713], [5.320157, -0.203187, 22.658162], [5.434436, 0.041488, 30.711098], [5.466536, 0.01284, 38.809546], [5.39844, -0.064975, 46.90974], [2.960989, 2.641565, 30.795297], [2.937439, 2.568145, 38.893407], [3.084105, 2.694375, 47.04847], [0.011951, 0.0234, 24.698159], [-0.00157, -0.06938, 32.776354], [-0.0021, -0.137431, 40.884573], [2.807926, 2.80034, 24.700411], [2.80143, 2.73362, 32.776354], [2.799389, 2.666987, 40.887394], [2.733359, 2.77616, 0.03767], [0.028196, -0.029173, 28.726942], [-0.002198, -0.097132, 36.826436], [-0.028874, -0.183023, 44.991101], [2.798453, 2.764149, 28.727247], [2.800802, 2.705868, 36.826436], [2.818765, 2.649196, 44.955044], [2.822434, -0.041213, 26.71629], [2.772428, -0.118992, 34.816864], [2.719933, 5.374585, 42.900967], [-0.004751, 2.825134, 26.688596], [0.026804, 2.75548, 34.785926], [0.008026, 2.537798, 42.895427], [2.741377, 0.068265, 22.625414], [2.850962, -0.021681, 30.739315], [2.829176, -0.075272, 38.836007], [2.744423, -0.248323, 46.947054], [5.581173, 2.728786, 30.768518], [5.5748, 2.656256, 38.866946], [5.585345, 2.472298, 46.91136]]}}, "run_times": ["r²SCAN relaxation of a strained layer in the DFT code, 4 runs (20 atoms): 30 to 76 s each on 16 vCPUs (AMD EPYC, Intel Xeon).", "r²SCAN bands and permittivity of a strained layer in the DFT code, 2 runs (20 atoms): 99 to 242 s each on 16 vCPUs (AMD EPYC, Intel Xeon).", "r²SCAN, HSE06, dielectric-dependent hybrid and spin–orbit levels of a strained layer in the DFT code, 2 runs (20 atoms): 145 to 173 s each on 16 vCPUs (AMD EPYC).", "r²SCAN relaxation of the superlattice (120 atoms): 797 s on 16 vCPUs (Intel Xeon)."]}